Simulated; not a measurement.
{"formula": "ScGa7N8", "space_group": "Cm", "property": "orbital make-up of the electronic states", "method": {"name": "r²SCAN, with Löwdin's projections of the states", "program": "our DFT code", "known_error": "In our tests on 61 crystals, our DFT code and VASP agreed within 0.05 eV on a centre and 1 point on a share nine times in ten, but another choice of orbitals often changes a share by 10 to 60% of itself, and typically moves a centre by 0.1 eV, or by 0.3 for an early metal's d and 0.7 for a metal's p."}, "notes": ["Our DFT code projects the states on free atoms' orbitals, made orthogonal by Löwdin's method, and our own script averages over energy, so counts and shares are approximate.", "A shell's centre is the mean energy of the middle 80% of its filled states, over all its element's atoms, and its marks are the means around their 10% and 90% points. Its count includes its share of the bonds, so a formally empty shell has one too.", "What a shell has below the lowest energy that is counted, as in the 2s bands of N, O and F, is left out, so its count can be short.", "Energies are from the valence-band top, and states are counted down to −12 eV, or −17 for Ga 4s. A shell may have gaps between its marks, so its centre is a mean and needn't be a level. Weight in a distant band can pull a mark far out, and the centre too.", "The shares of the highest filled and the lowest empty state are means over any states that are degenerate with them. Those within 0.3 eV can differ, since a flatter band nearby can outweigh that state.", "The d shell of Sc is wide enough to take in part of the neighbours' states, so its weight in the filled states can be too high.", "The remaining notes are on the crystal's structure and ground state.", "The gap in r²SCAN is typically 20 to 30% too narrow, by our tests."], "caution": "Some of these results are doubtful; see the notes after them.", "values": {"filled_shells": {"Sc 3d": {"electrons_per_atom": 1.4, "centre_eV": -2.2, "lower_mark_eV": -6.0, "upper_mark_eV": -0.4}, "Ga 4s": {"electrons_per_atom": 0.8, "centre_eV": -7.04, "lower_mark_eV": -15.4, "upper_mark_eV": -3.1}, "Ga 4p": {"electrons_per_atom": 1.0, "centre_eV": -3.23, "lower_mark_eV": -8.9, "upper_mark_eV": -1.1}, "N 2p": {"electrons_per_atom": 4.3, "centre_eV": -2.36, "lower_mark_eV": -5.5, "upper_mark_eV": -0.5}}, "shares_within_0.3_eV_of_the_valence_band_top_percent": {"N 2p": 88, "Sc 3d": 4, "Ga 4p": 4, "the rest": 4}, "shares_within_0.3_eV_of_the_conduction_band_bottom_percent": {"Ga 4s": 37, "N 2p": 6, "Ga 4p": 4, "the rest": 52}, "shares_of_the_highest_filled_state_percent": {"N 2p": 89, "Sc 3d": 4, "Ga 4p": 3, "the rest": 4}, "shares_of_the_lowest_empty_state_percent": {"Ga 4s": 41, "Ga 4p": 2, "N 2p": 1, "the rest": 57}}, "structure": {"cell": {"a": 10.434, "b": 6.445, "c": 7.64, "beta": 133}, "sites": [["Sc", "2a", 0, 0, 0], ["Ga", "2a", 0.0884, 0, 0.6671], ["Ga", "2a", 0.504, 0, 0.0043], ["Ga", "2a", 0.5812, 0, 0.6645], ["Ga", "4b", 0.2518, 0.2526, 0.5012], ["Ga", "4b", 0.338, 0.248, 0.1709], ["N", "2a", 0.1984, 0, 0.9997], ["N", "2a", 0.2771, 0, 0.6679], ["N", "2a", 0.6937, 0, 0.0023], ["N", "2a", 0.7623, 0, 0.6538], ["N", "4b", 0.027, 0.2599, 0.1763], ["N", "4b", 0.4406, 0.2518, 0.5021]], "relaxed_in": "r²SCAN", "starting_structure": "an ordered model of a disordered alloy, made by putting other elements into a structure from the Materials Project or the Crystallography Open Database and relaxing it with the learned potential PET-OMat"}, "ground_state": {"method": "r²SCAN", "program": "our DFT code", "energy_above_hull_meV_per_atom": 71, "magnetic_order": "none"}, "notes_on_the_results": {"notes": ["The rest of the states lies in shells that aren't named, such as most elements' outer s, or in no orbital, as between the atoms. At the conduction-band bottom it is so large that the named shells are a poor description. Most metals' empty p shells aren't projected on, so their neighbours' counts and shares take in part of that weight."]}, "run_times": {"this_property": ["Our DFT code, r²SCAN single point with density of states (16 atoms, 5×5×5 k-mesh, 11×11×11 k-mesh for the density of states): 53 s on 16 vCPUs (Intel Xeon)."]}}